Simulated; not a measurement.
{"series": "Ions by the loss of Br from BBrX2, in the gas", "what_changes": "the ligand X", "about": "These values are gathered from the members' own records, and the series may have further members that aren't given here. A pair of members is compared in the methods that have both. The methods disagree on it if two put it in opposite orders, each by more than any stated margin, and it's otherwise too close to tell if one is within that margin. Signs are counted likewise. A percentage is null where the mean size is within the margin. Agreement between methods doesn't show that they're right.", "quantities": [{"quantity": "the threshold at 0 K of dissociative attachment, with the electron on what is lost, in eV", "methods_and_checks": ["A threshold is the least energy that an electron has to bring for the parts at rest, with no barrier or resonance calculated, and a negative one means that the step gives out energy. Single points in PySCF, in a triple-zeta basis with diffuse functions (quadruple zeta for CCSD(T)), on ωB97X-D3(BJ) structures, with a shared spin–orbit shift and, unless the value is vertical, zero-point energy. A member may never have been made. Each ion has the lowest form that any start reached. Other isomers weren't searched for, and may lie lower. Thresholds of attachment aren't checked against measurements."], "members": [{"member": "e⁻ + BH2Br → BH2 + Br⁻ (X = H)", "ωB97M-V": 1.31, "PBE0-D3(BJ)": 1.28, "r²SCAN-D4": 1.17, "B2GP-PLYP-D3(BJ)": 1.23, "CCSD(T)": 1.26}, {"member": "e⁻ + BMe2Br → BMe2 + Br⁻ (X = Me)", "ωB97M-V": 1.33, "PBE0-D3(BJ)": 1.25, "r²SCAN-D4": 1.14, "B2GP-PLYP-D3(BJ)": 1.27, "CCSD(T)": 1.28}, {"member": "e⁻ + BF2Br → BF2 + Br⁻ (X = F)", "ωB97M-V": 1.18, "PBE0-D3(BJ)": 1.09, "r²SCAN-D4": 1.0, "B2GP-PLYP-D3(BJ)": 1.08, "CCSD(T)": 1.11}, {"member": "e⁻ + BCl2Br → BCl2 + Br⁻ (X = Cl)", "ωB97M-V": 1.05, "PBE0-D3(BJ)": 0.97, "r²SCAN-D4": 0.84, "B2GP-PLYP-D3(BJ)": 0.98, "CCSD(T)": 0.97}, {"member": "e⁻ + BBrI2 → BI2 + Br⁻ (X = I)", "ωB97M-V": 0.96, "PBE0-D3(BJ)": 0.87, "r²SCAN-D4": 0.72, "B2GP-PLYP-D3(BJ)": 0.9, "CCSD(T)": 0.83}], "agreement": {"margin": 0.05, "all methods": {"on_each_member's_sign": {"agree": 5, "disagree": 0}, "on_each_pair's_order": {"agree": 9, "disagree": 0, "too_close_to_tell": 1}}, "PBE0-D3(BJ) against ωB97M-V": {"on_each_member's_sign": {"agree": 5, "disagree": 0}, "on_each_pair's_order": {"agree": 9, "disagree": 0, "too_close_to_tell": 1}, "mean_difference": -0.074, "mean_absolute_difference_as_percent_of_the_mean_size": 6.3, "mean_absolute_difference_in_changes_between_members_as_percent_of_their_mean_size": 13.0}, "r²SCAN-D4 against ωB97M-V": {"on_each_member's_sign": {"agree": 5, "disagree": 0}, "on_each_pair's_order": {"agree": 9, "disagree": 0, "too_close_to_tell": 1}, "mean_difference": -0.192, "mean_absolute_difference_as_percent_of_the_mean_size": 16.5, "mean_absolute_difference_in_changes_between_members_as_percent_of_their_mean_size": 23.0}, "B2GP-PLYP-D3(BJ) against ωB97M-V": {"on_each_member's_sign": {"agree": 5, "disagree": 0}, "on_each_pair's_order": {"agree": 9, "disagree": 0, "too_close_to_tell": 1}, "mean_difference": -0.074, "mean_absolute_difference_as_percent_of_the_mean_size": 6.3, "mean_absolute_difference_in_changes_between_members_as_percent_of_their_mean_size": 10.0}, "CCSD(T) against ωB97M-V": {"on_each_member's_sign": {"agree": 5, "disagree": 0}, "on_each_pair's_order": {"agree": 9, "disagree": 0, "too_close_to_tell": 1}, "mean_difference": -0.076, "mean_absolute_difference_as_percent_of_the_mean_size": 6.5, "mean_absolute_difference_in_changes_between_members_as_percent_of_their_mean_size": 19.0}}}, {"quantity": "the threshold at 0 K of dissociative ionisation, in eV", "methods_and_checks": ["A threshold is the least energy that an electron has to bring for the parts at rest, with no barrier or resonance calculated, and a negative one means that the step gives out energy. Single points in PySCF, in a triple-zeta basis with diffuse functions (quadruple zeta for CCSD(T)), on ωB97X-D3(BJ) structures, with a shared spin–orbit shift and, unless the value is vertical, zero-point energy. A member may never have been made. Each ion has the lowest form that any start reached. Other isomers weren't searched for, and may lie lower. The check that follows covers only the members that are marked as within it. On 16 measured thresholds of dissociative ionisation (of halomethanes, three hydrides and three carbonyls), ωB97M-V is off by a mean of 0.25 eV (2.1%), which passes the limit of 3% that was set beforehand, as do its trends."], "members": [{"member": "e⁻ + BH2Br → BH2⁺ + Br + 2 e⁻ (X = H)", "ωB97M-V": 12.7, "PBE0-D3(BJ)": 12.97, "r²SCAN-D4": 13.04, "B2GP-PLYP-D3(BJ)": 12.67, "CCSD(T)": 12.73}, {"member": "e⁻ + BMe2Br → BMe2⁺ + Br + 2 e⁻ (X = Me)", "ωB97M-V": 10.42, "PBE0-D3(BJ)": 10.59, "r²SCAN-D4": 10.57, "B2GP-PLYP-D3(BJ)": 10.5, "CCSD(T)": 10.6}, {"member": "e⁻ + BCl2Br → BCl2⁺ + Br + 2 e⁻ (X = Cl)", "ωB97M-V": 11.49, "PBE0-D3(BJ)": 11.67, "r²SCAN-D4": 11.65, "B2GP-PLYP-D3(BJ)": 11.52, "CCSD(T)": 11.58}, {"member": "e⁻ + BBrI2 → BI2⁺ + Br + 2 e⁻ (X = I)", "ωB97M-V": 10.93, "PBE0-D3(BJ)": 11.02, "r²SCAN-D4": 10.96, "B2GP-PLYP-D3(BJ)": 10.85, "CCSD(T)": 10.88}], "agreement": {"margin": 0.05, "all methods": {"on_each_member's_sign": {"agree": 4, "disagree": 0}, "on_each_pair's_order": {"agree": 6, "disagree": 0}}, "PBE0-D3(BJ) against ωB97M-V": {"on_each_member's_sign": {"agree": 4, "disagree": 0}, "on_each_pair's_order": {"agree": 6, "disagree": 0}, "mean_difference": 0.178, "mean_absolute_difference_as_percent_of_the_mean_size": 1.6, "mean_absolute_difference_in_changes_between_members_as_percent_of_their_mean_size": 7.4}, "r²SCAN-D4 against ωB97M-V": {"on_each_member's_sign": {"agree": 4, "disagree": 0}, "on_each_pair's_order": {"agree": 6, "disagree": 0}, "mean_difference": 0.17, "mean_absolute_difference_as_percent_of_the_mean_size": 1.5, "mean_absolute_difference_in_changes_between_members_as_percent_of_their_mean_size": 12.7}, "B2GP-PLYP-D3(BJ) against ωB97M-V": {"on_each_member's_sign": {"agree": 4, "disagree": 0}, "on_each_pair's_order": {"agree": 6, "disagree": 0}, "mean_difference": 0.0, "mean_absolute_difference_as_percent_of_the_mean_size": 0.5, "mean_absolute_difference_in_changes_between_members_as_percent_of_their_mean_size": 7.3}, "CCSD(T) against ωB97M-V": {"on_each_member's_sign": {"agree": 4, "disagree": 0}, "on_each_pair's_order": {"agree": 6, "disagree": 0}, "mean_difference": 0.0625, "mean_absolute_difference_as_percent_of_the_mean_size": 0.8, "mean_absolute_difference_in_changes_between_members_as_percent_of_their_mean_size": 10.1}}}, {"quantity": "the threshold at 0 K of dissociative attachment, with the electron on what remains, in eV", "methods_and_checks": ["A threshold is the least energy that an electron has to bring for the parts at rest, with no barrier or resonance calculated, and a negative one means that the step gives out energy. Single points in PySCF, in a triple-zeta basis with diffuse functions (quadruple zeta for CCSD(T)), on ωB97X-D3(BJ) structures, with a shared spin–orbit shift and, unless the value is vertical, zero-point energy. A member may never have been made. Each ion has the lowest form that any start reached. Other isomers weren't searched for, and may lie lower. Thresholds of attachment aren't checked against measurements."], "members": [{"member": "e⁻ + BH2Br → BH2⁻ + Br (X = H)", "note": "The singlet of BH2⁻ lies too close to its triplet to be sure of its spin.", "ωB97M-V": 4.27, "PBE0-D3(BJ)": 4.14, "r²SCAN-D4": 4.01, "B2GP-PLYP-D3(BJ)": 4.32, "CCSD(T)": 4.26}, {"member": "e⁻ + BMe2Br → BMe2⁻ + Br (X = Me)", "ωB97M-V": 4.5, "PBE0-D3(BJ)": 4.62, "r²SCAN-D4": 4.62, "B2GP-PLYP-D3(BJ)": 4.54, "CCSD(T)": 4.37}, {"member": "e⁻ + BCl2Br → BCl2⁻ + Br (X = Cl)", "ωB97M-V": 2.85, "PBE0-D3(BJ)": 3.07, "r²SCAN-D4": 3.08, "B2GP-PLYP-D3(BJ)": 2.99, "CCSD(T)": 2.8}, {"member": "e⁻ + BBrI2 → BI2⁻ + Br (X = I)", "ωB97M-V": 2.23, "PBE0-D3(BJ)": 2.41, "r²SCAN-D4": 2.37, "B2GP-PLYP-D3(BJ)": 2.39, "CCSD(T)": 2.13}], "agreement": {"margin": 0.05, "all methods": {"on_each_member's_sign": {"agree": 4, "disagree": 0}, "on_each_pair's_order": {"agree": 6, "disagree": 0}}, "PBE0-D3(BJ) against ωB97M-V": {"on_each_member's_sign": {"agree": 4, "disagree": 0}, "on_each_pair's_order": {"agree": 6, "disagree": 0}, "mean_difference": 0.0975, "mean_absolute_difference_as_percent_of_the_mean_size": 4.7, "mean_absolute_difference_in_changes_between_members_as_percent_of_their_mean_size": 13.5}, "r²SCAN-D4 against ωB97M-V": {"on_each_member's_sign": {"agree": 4, "disagree": 0}, "on_each_pair's_order": {"agree": 6, "disagree": 0}, "mean_difference": 0.0575, "mean_absolute_difference_as_percent_of_the_mean_size": 5.4, "mean_absolute_difference_in_changes_between_members_as_percent_of_their_mean_size": 18.1}, "B2GP-PLYP-D3(BJ) against ωB97M-V": {"on_each_member's_sign": {"agree": 4, "disagree": 0}, "on_each_pair's_order": {"agree": 6, "disagree": 0}, "mean_difference": 0.0975, "mean_absolute_difference_as_percent_of_the_mean_size": 2.8, "mean_absolute_difference_in_changes_between_members_as_percent_of_their_mean_size": 5.5}, "CCSD(T) against ωB97M-V": {"on_each_member's_sign": {"agree": 4, "disagree": 0}, "on_each_pair's_order": {"agree": 6, "disagree": 0}, "mean_difference": -0.0725, "mean_absolute_difference_as_percent_of_the_mean_size": 2.1, "mean_absolute_difference_in_changes_between_members_as_percent_of_their_mean_size": 5.0}}}]}